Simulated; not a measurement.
{"reaction": "InCl3(NH2Me) → InCl3 + MeNH2", "what": "Loss of NH2Me from trichloro(methylamine)indium as a neutral molecule, in the gas", "ligands": {"NH2Me": "methylamine"}, "about": "Each species is calculated as one uncharged molecule in vacuum, in its lowest form found, whatever its form in a real solid, liquid or vapour. Molecules are chosen to fill series, and some have never been made.", "series": ["Loss of NH2Me from MCl3(NH2Me) as a neutral molecule, in the gas", "Loss of L from InCl3L as a neutral molecule, in the gas", "Loss of NH2Me from In(NH2Me)Z3 as a neutral molecule, in the gas"], "method": {"program": "The DFT code, in Gaussian basis sets, with all electrons and scalar relativity (X2C).", "structures": "Shapes, conformers and spins were searched with the learned potential OrbMol-v2. The lowest few of each spin were then relaxed in PBE0-D3(BJ), which also gave the harmonic vibrations. That used x2c-TZVPPall on C and H, and the energies' basis on other atoms.", "energies": "Single points on those structures, each with a search for lower electronic states, in x2c-TZVPPall (quadruple zeta from K on) with added diffuse functions, and with no counterpoise correction. Open shells are unrestricted, and so is a singlet where that lowers it. Each species has the spin that is lowest in ωB97M-V, which is the main method. ωB97M(2) is a double hybrid.", "CCSD(T)": "On restricted Hartree–Fock orbitals, in x2c-TZVPPall, plus MP2's change on going to x2c-QZVPPall with added diffuse functions. Hf to Hg instead have cc-pwCVTZ-PP and cc-pwCVQZ-PP, with core potentials. The valence is correlated, with any shells just under it, and the rest is frozen. It isn't extrapolated to a complete basis.", "thermal_terms": "An ideal gas at 1 bar, of rigid rotors with PBE0-D3(BJ)'s unscaled harmonic vibrations. The entropy of modes under about 100 cm⁻¹ is damped by Grimme's formula. Only one conformer counts, so entropies and free energies of floppy molecules are rough. All the methods share these terms, and the spin–orbit shift.", "charges_and_bond_orders": "Intrinsic charges and spin populations come from the DFT code's own form of intrinsic atomic orbitals, and bond orders are Wiberg–Mayer indices in similar orbitals.", "spin_orbit_coupling": "Its shift is that of self-consistent two-component PBE0, in a triple-zeta basis with spin–orbit core potentials on heavy atoms. A light degenerate radical has its first-order lowering instead, and a free F, Cl or Br atom has its hydride's shift plus that lowering (an atom's from the DFT code's built-in PBE atom)."}, "check_against_measurements": "On 25 measured binding enthalpies of neutral ligands (mostly CO on transition metals, and amines and ethers on group 13), ωB97M-V is off by a mean of 13 kJ/mol (12%), and misses the marks that were set beforehand. Its changes between like molecules are 52% off, and 23 of the 27 clear ones have the right sign. The other methods' mean errors are PBE0-D3(BJ) 14% (a miss), r²SCAN-D4 17% (a miss), ωB97M(2) 27% (a miss), CCSD(T) 9.9% on 18. CCSD(T)'s leaves out 2 cases with a free Cu atom or opposed spins, withheld by a rule made after this check showed that such values can be far off.", "check_of_the_search": "Of 139 random reactions that were searched again, with 2.5 times the effort and other random starts, 0 of 263 species and 2 of 32 saddles came out over 4 kJ/mol lower. The largest fall in a barrier was 41 kJ/mol (13%). The reaction enthalpies moved by a mean of 0.1 kJ/mol (0.04%). That leaves out 1 whose repeat hadn't ended.", "products_less_reactants": {"enthalpy_at_298_K_kJ_per_mol": {"ωB97M-V": 135.8, "PBE0-D3(BJ)": 133.4, "r²SCAN-D4": 136.2, "ωB97M(2)": 138.4, "CCSD(T)": 137.2}, "agreement": "The 5 values agree on its sign. They span 5 kJ/mol, or 4% of ωB97M-V's.", "its_parts_kJ_per_mol": {"ωB97M-V electronic energy": 145.0, "spin–orbit shift": -0.1, "PBE0-D3(BJ) zero-point energy": -9.4, "heating to 298 K": 0.3}, "PBE0-D3(BJ)_entropy_at_298_K_J_per_mol_K": 148, "ωB97M-V_Gibbs_energy_at_1_bar_kJ_per_mol": {"298 K": 92, "500 K": 60, "700 K": 28}, "D3(BJ)_dispersion's_part_of_PBE0's_value_kJ_per_mol": 13.2}, "the_broken_bond_in_PBE0-D3(BJ)": {"ligand": "NH2Me", "distances_Å": {"In–N": 2.272}, "bond_order": 0.39, "relaxed_force_constant_N_per_m": 108, "ligand's_intrinsic_charge_e": 0.26, "ligand's_Bader_charge_e": 0.16, "electronic_energy_to_part_the_unrelaxed_fragments_kJ_per_mol": 158, "their_relaxation_afterwards_kJ_per_mol": {"the rest": -14, "the ligand": -2}}, "ceilings_on_the_rate": {"method": "A rough ceiling, as no path was searched: the equilibrium constant, times the rate at which the two products would rejoin if every collision of hard spheres 5 Å across did so, and at most kT/h. A barrier to rejoining, a change of spin or the need to line up makes the real rate lower, perhaps by powers of ten. It's the forward rate alone, in the high-pressure limit, so a small molecule at a reactor's pressure can be far slower, and a surface far faster. The rates aren't checked against measurements, and an error of 10 kJ/mol changes one 8-fold at 300 °C. The methods share their entropies, whose error can be tenfold too, and isn't in the spread.", "200 °C": {"log10_of_the_rate_per_s": {"ωB97M-V": 2.8, "PBE0-D3(BJ)": 3.1, "r²SCAN-D4": 2.8, "ωB97M(2)": 2.5, "CCSD(T)": 2.6}, "spread_across_methods_in_powers_of_ten": 0.5, "in_ωB97M-V": {"set_by": "the products' parting", "ΔH_kJ_per_mol": 134, "log10_of_the_prefactor_of_exp(−ΔH/RT)_per_s": 17.6}}, "300 °C": {"log10_of_the_rate_per_s": {"ωB97M-V": 5.4, "PBE0-D3(BJ)": 5.7, "r²SCAN-D4": 5.4, "ωB97M(2)": 5.2, "CCSD(T)": 5.3}, "spread_across_methods_in_powers_of_ten": 0.5, "in_ωB97M-V": {"set_by": "the products' parting", "ΔH_kJ_per_mol": 133, "log10_of_the_prefactor_of_exp(−ΔH/RT)_per_s": 17.5}}, "400 °C": {"log10_of_the_rate_per_s": {"ωB97M-V": 7.3, "PBE0-D3(BJ)": 7.5, "r²SCAN-D4": 7.3, "ωB97M(2)": 7.1, "CCSD(T)": 7.2}, "spread_across_methods_in_powers_of_ten": 0.4, "in_ωB97M-V": {"set_by": "the products' parting", "ΔH_kJ_per_mol": 131, "log10_of_the_prefactor_of_exp(−ΔH/RT)_per_s": 17.5}}}, "species": [{"species": "InCl3(NH2Me)", "name": "trichloro(methylamine)indium", "formula": "CH5Cl3InN", "spin": "singlet", "starts_relaxed": {"by the learned potential": 32, "by DFT, until clearly higher": 2}, "in_PBE0-D3(BJ)": {"bonds_to_the_centre": [{"ligand": "Cl", "count": 3, "distances_Å": {"In–Cl": 2.33}, "bond_order": 0.84, "relaxed_force_constant_N_per_m": 201, "ligand's_intrinsic_charge_e": -0.41}, {"ligand": "NH2Me", "count": 1, "distances_Å": {"In–N": 2.272}, "bond_order": 0.39, "relaxed_force_constant_N_per_m": 108, "ligand's_intrinsic_charge_e": 0.26}], "angles_degrees": {"Cl–In–Cl": [117, 118], "Cl–In–N": [98, 99]}, "centre's_charge_e": {"intrinsic": 0.97, "Bader": 1.66}, "dipole_moment_D": 6.14, "highest_filled_level_eV": -8.69, "orbital_gap_eV": 7.0, "zero_point_energy_kJ_per_mol": 186.6, "entropy_at_298_K_J_per_mol_K": 429, "strongest_harmonic_infrared_bands_[cm⁻¹,km/mol]": [[369, 144], [613, 34], [1034, 78], [1048, 53], [1639, 35]], "atoms_Å": "In 0.000 0.000 0.000; Cl -1.738 -0.109 -1.548; Cl -0.448 -0.643 2.196; Cl 1.669 1.595 -0.334; C 2.370 -2.076 0.175; N 1.173 -1.835 -0.648; H 2.062 -2.203 1.211; H 3.018 -1.203 0.113; H 2.918 -2.959 -0.154; H 1.426 -1.709 -1.623; H 0.547 -2.632 -0.614"}}, {"species": "InCl3", "name": "indium trichloride", "formula": "Cl3In", "spin": "singlet", "starts_relaxed": {"by the learned potential": 16, "by DFT, until clearly higher": 3}, "in_PBE0-D3(BJ)": {"bonds_to_the_centre": [{"ligand": "Cl", "count": 3, "distances_Å": {"In–Cl": 2.294}, "bond_order": 0.93, "relaxed_force_constant_N_per_m": 232, "ligand's_intrinsic_charge_e": -0.34}], "angles_degrees": {"Cl–In–Cl": [120]}, "centre's_charge_e": {"intrinsic": 1.03, "Bader": 1.63}, "dipole_moment_D": 0.0, "highest_filled_level_eV": -9.47, "orbital_gap_eV": 6.54, "zero_point_energy_kJ_per_mol": 8.5, "entropy_at_298_K_J_per_mol_K": 336, "strongest_harmonic_infrared_bands_[cm⁻¹,km/mol]": [[100, 13], [396, 140]], "atoms_Å": "In 0.000 0.000 0.000; Cl 0.502 -2.234 0.143; Cl -2.055 0.668 -0.773; Cl 1.552 1.567 0.632"}}, {"species": "MeNH2", "name": "methylamine", "formula": "CH5N", "smiles": "CN", "spin": "singlet"}], "run_times": ["search over shapes, conformers and spins, with the learned potential OrbMol-v2, 3 runs (4 to 11 atoms): 11 to 54 s each on 4 vCPUs (AMD EPYC, Intel Xeon).", "PBE0-D3(BJ) relaxations and vibrations, in the DFT code (11 atoms): 179 s on 8 vCPUs (AMD EPYC).", "single points in four functionals, with PBE0's charges and bond orders, in the DFT code (11 atoms): 69 s on 8 vCPUs (AMD EPYC).", "PBE0-D3(BJ) relaxations and vibrations, in the DFT code, 2 runs (4 to 7 atoms): 18 to 102 s each on 4 vCPUs (AMD EPYC).", "single points in four functionals, with PBE0's charges and bond orders, in the DFT code, 2 runs (4 to 7 atoms): 11 to 27 s each on 4 vCPUs (AMD EPYC).", "PBE0 single points without and with spin–orbit coupling, in the DFT code, 3 runs (4 to 11 atoms): 3 to 13 s each on 4 vCPUs (AMD EPYC).", "CCSD(T) in a triple-zeta basis, and MP2 in a quadruple-zeta one, in the DFT code (11 atoms): 100 s on 16 vCPUs (AMD EPYC).", "CCSD(T) in a triple-zeta basis, and MP2 in a quadruple-zeta one, in the DFT code (4 atoms): 11 s on 8 vCPUs (AMD EPYC).", "CCSD(T) in a triple-zeta basis, and MP2 in a quadruple-zeta one, in the DFT code (7 atoms): 5 s on 4 vCPUs (AMD EPYC).", "PBE0-D3(BJ) single points of the two unrelaxed fragments, in the DFT code (4 atoms): 8 s on 4 vCPUs (AMD EPYC)."]}